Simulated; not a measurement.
{"formula": "SrPdAgIn", "space_group": "R3m", "property": "orbital make-up of the electronic states", "method": {"name": "r²SCAN, with Löwdin's projections of the states", "program": "our DFT code", "known_error": "In our tests on 61 crystals, our DFT code and VASP agreed within 0.05 eV on a centre and 1 point on a share nine times in ten, but another choice of orbitals often changes a share by 10 to 60% of itself, and typically moves a centre by 0.1 eV, or by 0.3 for an early metal's d and 0.7 for a metal's p."}, "notes": ["Our DFT code projects the states on free atoms' orbitals, made orthogonal by Löwdin's method, and our own script averages over energy, so counts and shares are approximate.", "A shell's centre is the mean energy of the middle 80% of its filled states, over all its element's atoms, and its marks are the means around their 10% and 90% points. Its count includes its share of the bonds, so a formally empty shell has one too.", "Energies are from the Fermi level, and states are counted down to −12 eV, or −17 for In 5s and In 5p. A shell may have gaps between its marks, so its centre is a mean and needn't be a level. Weight in a distant band can pull a mark far out, and the centre too.", "Densities of states are of both spins, and are converged to about 5%, except beside narrow peaks and in dips. Those at the Fermi level are averaged over about 0.1 eV, so beside a steep edge they take in its tail.", "The rest of the states lies in shells that aren't named, such as most elements' outer s, or in no orbital, as between the atoms. Most metals' empty p shells aren't projected on, so their neighbours' counts and shares take in part of that weight.", "The empty d shell of Sr is projected on for the shares, and not for the counts.", "The d shell of Sr is wide enough to take in part of the neighbours' states, so its weight at the Fermi level can be too high.", "These states are calculated without spin–orbit coupling, which would split In 5p."], "values": {"filled_shells": {"Pd 4d": {"electrons_per_atom": 9.5, "centre_eV": -2.83, "lower_mark_eV": -4.1, "upper_mark_eV": -2.1}, "Ag 4d": {"electrons_per_atom": 9.8, "centre_eV": -5.18, "lower_mark_eV": -5.6, "upper_mark_eV": -4.0}, "In 5s": {"electrons_per_atom": 1.4, "centre_eV": -5.85, "lower_mark_eV": -7.4, "upper_mark_eV": -1.6}, "In 5p": {"electrons_per_atom": 2.6, "centre_eV": -2.28, "lower_mark_eV": -5.2, "upper_mark_eV": -0.3}}, "states_at_the_fermi_level_per_eV_per_atom": 0.46, "mean_states_per_eV_per_atom_in_ranges_from_the_fermi_level": {"−1.5 to 0 eV": 0.4, "−0.3 to 0 eV": 0.45, "0 to 0.3 eV": 0.49, "0 to 1.5 eV": 0.46}, "shares_at_the_fermi_level_percent": {"In 5p": 48, "Sr 4d": 18, "Pd 4d": 11, "Ag 4d": 3, "In 5s": 3, "the rest": 17}, "states_at_the_fermi_level_per_eV_per_atom_of_its_element": {"Sr 4d": 0.34, "Pd 4d": 0.21, "Ag 4d": 0.049, "In 5s": 0.048, "In 5p": 0.88}}, "structure": {"cell": {"a": 4.708, "c": 15.745}, "sites": [["Sr", "3a", 0, 0, 0], ["Pd", "3a", 0, 0, 0.1957], ["Ag", "3a", 0, 0, 0.799], ["In", "3a", 0, 0, 0.5144]], "relaxed_in": "r²SCAN", "starting_structure": "a calculated one from the Alexandria database"}, "ground_state": {"method": "r²SCAN", "program": "our DFT code", "energy_above_hull_meV_per_atom": 53, "magnetic_order": "none"}, "notes_on_the_results": {"notes": ["Within 1.5 eV of the Fermi level the density of states, per eV and atom and averaged over about 0.1 eV, is highest (0.59) at +1.40 eV. Within 1.5 eV of the Fermi level it is lowest (0.29) at +0.85 eV."]}, "run_times": {"this_property": ["Our DFT code, r²SCAN single point with density of states, 2 runs (4 atoms, 9×9×9 k-mesh, 17×17×17 k-mesh for the density of states): 63 to 67 s each on 4 vCPUs (AMD EPYC).", "Of these, the runs added for the analysis of the shells (methods run: r²SCAN) used 4.2 vCPU-minutes.", "Of these, the runs added for the analysis of the Fermi level (methods run: r²SCAN) used 4.5 vCPU-minutes.", "A calculation may also rest on runs that weren't added for it."]}}